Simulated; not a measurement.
{"formula": "CaV2O6", "space_group": "C2/c", "property": "dielectric response", "method": {"name": "r²SCAN perturbation theory, at 0 K", "program": "dft", "known_error": "In our tests against measurements, in r²SCAN, electronic permittivities under 5, in transition metals' compounds, were typically 10% off (4 crystals), and static ones under 20 were 4% off (85, mostly measured at room temperature)."}, "notes": ["The indices and the reflectance, at normal incidence, hold well below the gap and above the vibrations, and the polarisability is by Clausius and Mossotti's relation. A single permittivity is a mean over directions, and the single index and the reflectance follow from the mean electronic permittivity. The principal indices are listed lowest first, and the birefringence is their spread.", "Tensors have x along a and y in the plane of a and b, and a Born tensor is that of the atom at its site's listed position, with a row for each direction of the field. An element's sites are numbered in the structure's order.", "The listed frequencies are harmonic, at Γ and transverse, with each degenerate set given once. Stability away from Γ wasn't calculated.", "The remaining notes are on the crystal's structure and ground state.", "In our tests on thirteen oxides of pentavalent V, the gap in r²SCAN was from 13% narrower than the measured one to 30% wider, and more often wider."], "structure": {"cell": {"a": 10.572, "b": 9.799, "c": 5.902, "beta": 109.81}, "sites": [["Ca", "4e", 0, 0.1074, 0.25], ["V", "8f", 0.2011, 0.4204, 0.2384], ["O", "8f", 0.1311, 0.0672, 0.6533], ["O", "8f", 0.1397, 0.4968, 0.4537], ["O", "8f", 0.1551, 0.2601, 0.2099]], "relaxed_in": "r²SCAN", "starting_structure": "a calculated one from the Alexandria database"}, "values": {"static_permittivity": 7.42, "electronic_permittivity": 3.33, "ionic_permittivity": 4.1, "refractive_index": 1.82, "principal_refractive_indices": [1.73, 1.783, 1.951], "birefringence": 0.22, "reflectance_below_the_gap": 0.085, "electronic_polarisability_Å3_per_formula_unit": 15.0, "static_permittivity_tensor": [[6.44, 0, -0.89], [0, 6.65, 0], [-0.89, 0, 9.17]], "electronic_permittivity_tensor": [[3.07, 0, -0.24], [0, 3.18, 0], [-0.24, 0, 3.73]], "born_charges_e": [{"site": "Ca", "mean": 2.85, "tensor": [[3.24, 0, 0.44], [0, 2.95, 0], [0.34, 0, 2.37]]}, {"site": "V", "mean": 4.11, "tensor": [[3.37, 0.61, -0.79], [-0.04, 3.59, -0.03], [-0.75, 0.04, 5.36]]}, {"site": "O1", "mean": -1.66, "tensor": [[-2.57, -0.38, -0.73], [-0.28, -0.96, 0.19], [-0.63, 0.04, -1.45]]}, {"site": "O2", "mean": -2.28, "tensor": [[-1.27, 0.72, 1.28], [0.51, -1.23, -1.38], [1.22, -2.1, -4.34]]}, {"site": "O3", "mean": -1.59, "tensor": [[-1.16, -1.08, 0.02], [-0.85, -2.87, -0.09], [-0.02, -0.28, -0.75]]}], "infrared_active_frequencies_cm-1": [81, 84, 121, 174, 180, 206, 218, 243, 272, 274, 306, 333, 344, 355, 373, 417, 502, 587, 655, 819, 877, 914, 962, 987], "permittivity_that_each_adds": [0.11, 0.31, 0.18, 0.07, 0.2, 0.07, 0.06, 0.0, 0.46, 0.36, 0.09, 0.0, 0.28, 0.0, 0.03, 0.06, 0.03, 0.0, 1.26, 0.08, 0.23, 0.12, 0.08, 0.01], "other_optical_frequencies_cm-1": [43, 71, 100, 108, 111, 133, 161, 200, 219, 246, 261, 264, 280, 296, 307, 362, 371, 380, 388, 533, 590, 660, 834, 911, 920, 959, 986], "highest_polar_longitudinal_frequency_cm-1": 1042}, "measured": ["Measured on CaV2O6 (C2/m): highest zone-centre phonon 958 cm⁻¹ (powder, Raman spectroscopy).", "Measured on CaV2O6 (C2/m): static permittivity 10.2 (powder, microwave dielectric measurement).", "Measured on CaV2O6 (C2/m): static permittivity 10.2 (ceramic, microwave frequency).", "Measured on CaV2O6 (monoclinic, C2/m): static permittivity 10.2 (ceramic, microwave frequency, 95.5% dense)."], "ground_state": {"method": "r²SCAN", "program": "dft", "energy_above_hull_meV_per_atom": 7, "magnetic_order": "none"}, "notes_on_the_results": {"notes": ["Of the 4.10 that the ions add to the mean permittivity, 1.26 comes from the vibration at 655 cm⁻¹ (kinetic energy 79% O and 21% V), 0.46 from that at 272 cm⁻¹ (54% Ca, 29% O and 16% V) and 0.36 from that at 274 cm⁻¹ (53% O and 41% Ca). The lowest vibration that adds 0.1 or more is at 81 cm⁻¹ (89% O), and adds 0.11. The polar vibrations' mean frequency, weighted by what each adds and taken over inverse squares, is 199 cm⁻¹.", "The lowest optical vibration's kinetic energy is 51% O and 48% V, and the highest one's 78% O and 22% V.", "The structure's symmetry forbids piezoelectricity.", "The remaining notes are on the crystal's structure and ground state.", "The crystal lies 7 meV per atom above another structure of this formula, one from the Materials Project in space group C2/m."]}, "run_times": {"this_property": ["r²SCAN DFPT Γ-point phonons, permittivity and Born charges with their ground state (18 atoms, 36 k-points, further k-points of its own for the field's response): 33 s on 16 vCPUs (AMD EPYC)."]}}